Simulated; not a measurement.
{"formula": "Y4TeSe2S", "space_group": "P2/m", "property": "orbital make-up of the electronic states", "method": {"name": "r²SCAN, with Löwdin's projections of the states", "program": "our DFT code", "known_error": "In our tests on 61 crystals, our DFT code and VASP agreed within 0.05 eV on a centre and 1 point on a share nine times in ten, but another choice of orbitals often changes a share by 10 to 60% of itself, and typically moves a centre by 0.1 eV, or by 0.3 for an early metal's d and 0.7 for a metal's p."}, "notes": ["Our DFT code projects the states on free atoms' orbitals, made orthogonal by Löwdin's method, and our own script averages over energy, so counts and shares are approximate.", "A shell's centre is the mean energy of the middle 80% of its filled states, over all its element's atoms, and its marks are the means around their 10% and 90% points. Its count includes its share of the bonds, so a formally empty shell has one too.", "Energies are from the Fermi level, and states are counted down to −17 eV. A shell may have gaps between its marks, so its centre is a mean and needn't be a level. Weight in a distant band can pull a mark far out, and the centre too.", "Densities of states are of both spins, and are converged to about 5%, except beside narrow peaks and in dips. Those at the Fermi level are averaged over about 0.1 eV, so beside a steep edge they take in its tail.", "The rest of the states lies in shells that aren't named, such as most elements' outer s, or in no orbital, as between the atoms. Most metals' empty p shells aren't projected on, so their neighbours' counts and shares take in part of that weight.", "The d shell of Y is wide enough to take in part of the neighbours' states, so its weight in the filled states and at the Fermi level can be too high.", "These states are calculated without spin–orbit coupling, which would split Se 4p and Te 5p."], "values": {"filled_shells": {"Y 4d": {"electrons_per_atom": 2.2, "centre_eV": null, "lower_mark_eV": null, "upper_mark_eV": -0.4}, "Te 5s": {"electrons_per_atom": 1.6, "centre_eV": -12.99, "lower_mark_eV": -13.1, "upper_mark_eV": -12.6}, "Te 5p": {"electrons_per_atom": 4.5, "centre_eV": -4.55, "lower_mark_eV": -6.0, "upper_mark_eV": -3.5}, "Se 4p": {"electrons_per_atom": 4.6, "centre_eV": -5.03, "lower_mark_eV": -6.3, "upper_mark_eV": -3.8}, "S 3p": {"electrons_per_atom": 4.6, "centre_eV": -5.66, "lower_mark_eV": -6.5, "upper_mark_eV": -4.7}}, "states_at_the_fermi_level_per_eV_per_atom": 0.34, "mean_states_per_eV_per_atom_in_ranges_from_the_fermi_level": {"−1.5 to 0 eV": 0.31, "−0.3 to 0 eV": 0.32, "0 to 0.3 eV": 0.46, "0 to 1.5 eV": 0.65}, "shares_at_the_fermi_level_percent": {"Y 4d": 85, "Se 4p": 4, "Te 5p": 2, "S 3p": 1, "the rest": 7}, "states_at_the_fermi_level_per_eV_per_atom_of_its_element": {"Y 4d": 0.58, "Te 5s": 0.005, "Te 5p": 0.058, "Se 4p": 0.052, "S 3p": 0.037}}, "structure": {"cell": {"a": 7.097, "b": 4.097, "c": 7.199, "beta": 109.26}, "sites": [["Y", "2m", 0.2384, 0, 0.718], ["Y", "2n", 0.259, 0.5, 0.2855], ["Te", "1a", 0, 0, 0], ["Se", "1e", 0.5, 0.5, 0], ["Se", "1g", 0.5, 0, 0.5], ["S", "1f", 0, 0.5, 0.5]], "relaxed_in": "r²SCAN", "starting_structure": "a calculated one from the Alexandria database"}, "ground_state": {"method": "r²SCAN", "program": "our DFT code", "energy_above_hull_meV_per_atom": 60, "magnetic_order": "none"}, "notes_on_the_results": {"notes": ["Part of Y 4d lies far down, among the s bands, which pull its lower mark down to −10.4 eV, and can pull its centre too, which comes out at −3.64 eV, so neither is given as a value.", "Within 1.5 eV of the Fermi level the density of states, per eV and atom and averaged over about 0.1 eV, is highest (1.01) at the upper end of that range. Within 1.5 eV of the Fermi level it is lowest (0.14) at the lower end of that range."]}, "run_times": {"this_property": ["Our DFT code, r²SCAN single point with density of states (8 atoms, 324 k-points, 1,600-point k-mesh for the density of states): 40 s on 16 vCPUs (AMD EPYC)."]}}